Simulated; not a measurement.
{"formula": "MgSiP1.5As0.5", "space_group": "I-42d", "property": "random alloy", "of": {"alloy": "MgSi(P1-xAsx)2", "x": 0.25}, "method": {"name": "r²SCAN on a special quasirandom cell of 120 atoms, at 0 K and without the entropy of mixing; the gap is HSE06's without spin–orbit coupling, self-consistent on one k-point, plus what a dense mesh adds in the end members, and with degenerate band edges averaged", "program": "The DFT code, and icet 4.0 for the arrangement", "known_error": "In our tests on 14 alloys of tetrahedral semiconductors, the gap (with spin–orbit coupling, where that was calculated) was on average 0.2 eV narrower than the measured one (mostly at low temperature); outside the nitrides the bowing was on average 0.1 eV off, and usually too small; and six alloys' interaction parameters lay on average 0.03 eV from those fitted to phase diagrams, usually above."}, "notes": ["The distances are means over each shared site's 4 nearest atoms."], "structure": {"cell": {"a": 5.77, "c": 10.307}, "sites": [["Mg", "4a", 0, 0, 0], ["Si", "4b", 0, 0, 0.5], [{"P": 0.75, "As": 0.25}, "8d", 0.2912, 0.25, 0.125]], "relaxed_in": "r²SCAN", "starting_structure": "one between the relaxed MgSiP2 and MgSiAs2, both begun in the structure of MgSiP2, which is a calculated one from the Open Quantum Materials Database"}, "values": {"band_gap_eV": 1.89, "band_gap_with_spin_orbit_eV": 1.88, "gap_type": "direct", "valence_top_at": "Γ", "conduction_bottom_at": "Γ", "bowing_at_this_x_eV": 0.31, "end_members_gaps_in_this_structure_eV": {"MgSiP2": 2.0, "MgSiAs2": 1.81}, "mixing_energy_meV_per_atom": 3.4, "interaction_parameter_eV_per_shared_site": 0.037, "formation_energy_eV_per_atom": -0.497, "density_g_per_cm3": 2.64, "volume_Å3_per_atom": 21.45, "volume_above_vegards_law_percent": -0.1, "mean_nearest_neighbour_distances_Å": {"Mg–P": 2.55, "Mg–As": 2.6, "Si–P": 2.26, "Si–As": 2.34}}, "ground_state": {"method": "r²SCAN", "program": "dft", "energy_above_hull_meV_per_atom": 3}, "notes_on_the_results": {"notes": ["The structure is the supercell's average, in MgSiP2's symmetry, and the atoms lie up to 0.14 Å from its sites. A learned potential took the relaxation's first steps, and DFT finished it.", "The formation energy is relative to hcp Mg, diamond Si, black P (measured enthalpies usually start from red P or else from white P, which lies higher) and black As (not its usual form)."]}, "run_times": {"this_property": ["r²SCAN single point, 2 runs (8 atoms): 9 s (245 k-points) and 12 s (75 k-points, spin-polarised) on 4 vCPUs (Intel Xeon).", "r²SCAN relaxation (8 atoms, 75 k-points, 5 steps): 9 s on 4 vCPUs (Intel Xeon 6975P-C).", "r²SCAN single point with band energies, 2 runs (8 atoms, 75 k-points): 7 s (bands at 3 k-points) and 12 s (bands at 59 k-points) on 4 vCPUs (Intel Xeon).", "The learned potential PET-MAD, first guess at the structure, which DFT may not use (8 atoms): 15 s on 4 vCPUs (AMD EPYC).", "r²SCAN single point, 4 runs (8 atoms): from 11 s (75 k-points, spin-polarised) to 23 s (120 k-points) on 4 vCPUs (Intel Xeon), summing to 58 s.", "r²SCAN relaxation (8 atoms, 75 k-points, 5 steps): 10 s on 4 vCPUs (Intel Xeon).", "r²SCAN relaxation (120 atoms, 2×2×2 k-mesh, 5 steps): 91 s on 16 vCPUs (Intel Xeon).", "r²SCAN single point with band energies, 4 runs (8 atoms): from 7 s (75 k-points, bands at 11 k-points) to 10 s (75 k-points, bands at 38 k-points) on 4 vCPUs (Intel Xeon), summing to 31 s.", "r²SCAN single point with band energies (120 atoms, 1 k-point, bands at 9 k-points): 2.0 min on 16 vCPUs (Intel Xeon).", "The learned potential PET-MAD, relaxations of the shaken end members, with the choice of their supercell (120 atoms): 49 s on 4 vCPUs (Intel Xeon).", "HSE06 single point with band energies, 4 runs (8 atoms, bands at 6 k-points): from 11 s (75 k-points) to 34 s (15 k-points) on 16 vCPUs, summing to 83 s.", "icet and the learned potential PET-MAD, search for a special quasirandom structure, and its relaxation to start DFT from (120 atoms): 40 s on 4 vCPUs (Intel Xeon).", "r²SCAN+SOC single point with band energies, 2 runs (8 atoms, 15 k-points, bands at 6 k-points): 11 to 17 s each on 4 vCPUs (Intel Xeon).", "r²SCAN+SOC single point with band energies (120 atoms, 1 k-point, bands at 1 k-point): 2.2 min on 16 vCPUs (Intel Xeon).", "HSE06 single point with unfolded bands (120 atoms, 1 k-point, bands at 3 k-points): 17 min on 32 vCPUs (Intel Xeon).", "Together these used 11 vCPU-hours.", "Its runs, timed or not, include those on its pure end members."]}}